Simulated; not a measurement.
{"formula": "LiLaPdSn", "space_group": "F-43m", "property": "band gap", "method": {"name": "HSE06, without phonons or spin–orbit coupling, but for the values that name the coupling", "program": "dft", "known_error": "In our tests on nine compounds of Pd, Pt or Ir without moments, none an oxide, fluoride or chloride, HSE06 missed the measured gap by 0.3 eV on average, either way."}, "notes": ["HSE06's band edges were sought on its k-mesh, at points where the ground state's bands lie at or near their edges, and where its own levels pointed to a narrower gap. So a place that symmetry doesn't fix is usually taken from those bands, and is only rough.", "The change that spin–orbit coupling makes to the gap is from HSE06 made self-consistent with it.", "Coordinates of k are in the reciprocal axes of the conventional cell."], "values": {"band_gap_eV": 0.37, "gap_type": "indirect", "valence_top_at": "near k = (0.18, 0.18, 0)", "conduction_bottom_at": "near k = (0.61, 0, 0)", "least_direct_gap_eV": 0.92, "least_direct_gap_at": "near k = (0.24, 0.18, 0)", "band_gap_with_spin_orbit_eV": 0.37, "least_direct_gap_with_spin_orbit_eV": 0.88}, "structure": {"cell": {"a": 6.961}, "sites": [["Li", "4a", 0, 0, 0], ["La", "4c", 0.25, 0.25, 0.25], ["Pd", "4b", 0.5, 0.5, 0.5], ["Sn", "4d", 0.75, 0.75, 0.75]], "relaxed_in": "r²SCAN", "starting_structure": "a calculated one from the Open Quantum Materials Database"}, "ground_state": {"method": "r²SCAN", "program": "dft", "energy_above_hull_meV_per_atom": 0, "band_gap_eV": 0.3, "band_gap_with_spin_orbit_eV": 0.3, "magnetic_order": "none"}, "run_times": {"this_property": ["HSE06 single point with band energies, 2 runs (4 atoms, bands at 3 k-points): 9 s (4×4×4 k-mesh) and 13 s (6×6×6 k-mesh) on 16 vCPUs (AMD EPYC).", "HSE06+SOC single point with band energies (4 atoms, 4×4×4 k-mesh, bands at 3 k-points): 33 s on 16 vCPUs (AMD EPYC).", "Together these used 15 vCPU-minutes."]}}